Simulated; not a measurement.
{"formula": "ZrTi2Ni3PdAs4", "space_group": "Pm", "property": "relaxed structure and formation energy", "method": {"name": "r²SCAN", "program": "dft", "known_error": "On compounds other than oxides and halides in our tests, it missed measured formation enthalpies by 0.06 eV per atom and volumes by 1.6% on average. Its competing phases and elements may have used any of our builds. Put on one zero, their energies agreed within 0.13 meV per atom in nine of ten, but about one magnetic run in fifty ended in another state."}, "notes": ["A learned potential took the relaxation's first steps, and DFT finished it. No distortion of lower symmetry was looked for, except any that an order of spins or orbitals brings, so the crystal may be unstable against one.", "The hull is built from a list of measured and predicted phases of these elements, in the same method. Most of those were relaxed by a learned potential and then loosely by DFT, which in a few left the potential's cell as it was.", "In our tests the cohesive energies of 22 transition metals missed by 0.4 eV per atom on average, and a compound carries its elements' errors in proportion.", "The states at the Fermi level are averaged over about 0.1 eV.", "A label such as Ti1 counts that element's sites, in the structure's order.", "The formation energy is relative to ω-Zr (lower in r²SCAN than its usual form), ω-Ti (lower in r²SCAN than its usual form), ferromagnetic fcc Ni, fcc Pd (ferromagnetic in r²SCAN, unlike the real metal; the moments lower that metal by about 10 meV per Pd atom) and black As (not its usual form).", "Our list of phases has no other structure of this formula, so none was compared."], "structure": {"cell": {"a": 6.327, "b": 3.746, "c": 7.279, "beta": 90.7}, "sites": [["Zr", "1a", 0, 0, 0], ["Ti", "1a", 0.4994, 0, 0.1425], ["Ti", "1b", 0.5583, 0.5, 0.5029], ["Ni", "1a", 0.8852, 0, 0.3757], ["Ni", "1b", 0.1699, 0.5, 0.2682], ["Ni", "1b", 0.6772, 0.5, 0.88], ["Pd", "1a", 0.4058, 0, 0.755], ["As", "1a", 0.2657, 0, 0.437], ["As", "1a", 0.7992, 0, 0.6838], ["As", "1b", 0.2964, 0.5, 0.9594], ["As", "1b", 0.7829, 0.5, 0.2023]], "relaxed_in": "r²SCAN", "before_relaxation": {"source": "a calculated one from the Open Quantum Materials Database", "space_group": "Pm", "cell": {"a": 6.325, "b": 3.772, "c": 7.344, "beta": 90.82}, "sites": [["Zr", "1a", 0, 0, 0], ["Ti", "1a", 0.4992, 0, 0.1392], ["Ti", "1b", 0.5606, 0.5, 0.4999], ["Ni", "1a", 0.8855, 0, 0.3747], ["Ni", "1b", 0.1735, 0.5, 0.2648], ["Ni", "1b", 0.6774, 0.5, 0.8767], ["Pd", "1a", 0.4049, 0, 0.7509], ["As", "1a", 0.2679, 0, 0.4336], ["As", "1a", 0.8024, 0, 0.682], ["As", "1b", 0.2962, 0.5, 0.9543], ["As", "1b", 0.7818, 0.5, 0.2]]}}, "values": {"formation_energy_eV_per_atom": -0.766, "energy_above_hull_meV_per_atom": 49, "cohesive_energy_eV_per_atom": 4.82, "band_gap_eV": 0.0, "states_at_fermi_level_per_eV_per_atom": 0.19, "unenhanced_sommerfeld_coefficient_mJ_per_K2_per_mol_of_atoms": 0.45, "density_g_per_cm3": 7.4, "volume_Å3_per_atom": 15.68, "magnetic_order": "none", "dimensions_of_bonding": 3, "is_polar": true, "nearest_neighbours_Å": {"Ni–As": 2.31, "Pd–As": 2.47, "Ti–As": 2.62, "Zr–As": 2.62}, "neighbours": {"Zr": "5 As (1 at 2.62, 2 at 2.67 and 2 at 2.76 Å), 5 Ni (1 at 2.84 and 4 at 2.90 Å), 1 Pd at 3.14 Å and 2 Ti at 3.31 and 3.35 Å [1 more As at 3.58 Å]", "Ti1": "5 As (1 at 2.62 and 4 at 2.63 Å), 1 Pd at 2.88 Å, 5 Ni (2 at 2.91 and 3 at 2.96 Å), 2 Ti at 3.24 Å and 2 Zr at 3.31 and 3.35 Å", "Ti2": "5 As (1 at 2.62, 2 at 2.67 and 2 at 2.74 Å), 2 Pd at 2.80 Å, 4 Ni (1 at 2.84, 2 at 2.95 and 1 at 2.98 Å) and 2 Ti at 3.24 Å", "Ni1": "4 As (1 at 2.31, 2 at 2.35 and 1 at 2.44 Å), 2 Ni at 2.72 Å, 1 Zr at 2.84 Å and 3 Ti (2 at 2.95 and 1 at 2.96 Å) [NiAs₄ tetrahedron, angles 94 to 117°]", "Ni2": "4 As (2 at 2.32, 1 at 2.40 and 1 at 2.49 Å), 2 Ni at 2.72 Å, 2 Zr at 2.90 Å and 3 Ti (2 at 2.96 and 1 at 2.98 Å) [NiAs₄ tetrahedron, angles 99 to 114°]", "Ni3": "4 As (1 at 2.43 and 3 at 2.48 Å), 2 Pd at 2.69 Å, 3 Ti (1 at 2.84 and 2 at 2.91 Å) and 2 Zr at 2.90 Å [NiAs₄ tetrahedron, angles 92 to 118°]", "Pd": "4 As (1 at 2.47, 2 at 2.50 and 1 at 2.55 Å), 2 Ni at 2.69 Å, 3 Ti (2 at 2.80 and 1 at 2.88 Å) and 1 Zr at 3.14 Å [PdAs₄ tetrahedron, angles 97 to 117°]", "As1": "3 Ni (2 at 2.32 and 1 at 2.44 Å), 1 Pd at 2.47 Å and 3 Ti (1 at 2.62 and 2 at 2.67 Å)", "As2": "3 Ni (1 at 2.31 and 2 at 2.48 Å), 1 Pd at 2.55 Å, 1 Zr at 2.62 Å and 2 Ti at 2.74 Å", "As3": "2 Ni at 2.40 and 2.48 Å, 2 Pd at 2.50 Å, 2 Ti at 2.63 Å and 2 Zr at 2.67 Å", "As4": "4 Ni (2 at 2.35, 1 at 2.43 and 1 at 2.49 Å), 3 Ti (1 at 2.62 and 2 at 2.63 Å) and 2 Zr at 2.76 Å"}, "shortest_distances_of_other_pairs_Å": {"Zr–Zr": 3.75, "Pd–Pd": 3.75}, "lowest_mixture_of_other_formulas": [{"formula": "Ti3Ni4As4", "space_group": "Pm", "share_of_atoms": 0.667, "formation_energy_eV_per_atom": -0.76, "structure_is_from": "OQMD"}, {"formula": "Zr3Pd4As4", "space_group": "Pm", "share_of_atoms": 0.242, "formation_energy_eV_per_atom": -0.934, "structure_is_from": "OQMD"}, {"formula": "Zr2Ni3As3", "space_group": "Pnma", "share_of_atoms": 0.073, "formation_energy_eV_per_atom": -0.861, "structure_is_from": "OQMD"}, {"formula": "Zr2NiAs2", "space_group": "P6_3/mmc", "share_of_atoms": 0.014, "formation_energy_eV_per_atom": -1.142, "structure_is_from": "the Materials Project"}, {"formula": "ZrPd3", "space_group": "P6_3/mmc", "share_of_atoms": 0.004, "formation_energy_eV_per_atom": -0.847, "structure_is_from": "the Materials Project"}], "energy_above_that_mixture_meV_per_atom": 49}, "notes_on_the_results": {"notes": ["Through its 5 As, Zr shares edges with 2 Zr, 2 Ti, 5 Ni and 1 Pd, and corners with 8 Ti, 5 Ni and 3 Pd. Through its 5 As, Ti1 shares edges with 2 Zr, 4 Ti, 5 Ni and 1 Pd, and corners with 4 Zr, 5 Ni and 3 Pd. Through its 5 As, Ti2 shares edges with 4 Ti, 4 Ni and 2 Pd, and corners with 4 Zr and 8 Ni. Through its 4 As, Ni1 shares edges with 1 Zr, 3 Ti and 2 Ni, and corners with 3 Zr, 5 Ti, 6 Ni (Ni–As–Ni 106 to 129°) and 2 Pd. Through its 4 As, Ni2 shares edges with 2 Zr, 3 Ti and 2 Ni, and corners with 5 Ti, 4 Ni (Ni–As–Ni 108 to 124°) and 4 Pd. Through its 4 As, Ni3 shares edges with 2 Zr, 3 Ti and 2 Pd, and corners with 2 Zr, 3 Ti and 8 Ni (Ni–As–Ni 98 to 129°). Through its 4 As, Pd shares edges with 1 Zr, 3 Ti and 2 Ni, and corners with 3 Zr, 3 Ti, 6 Ni and 2 Pd (Pd–As–Pd 97°).", "No lower state came from starting with parallel or opposed spins.", "It has no gap, as the valence and conduction bands overlap, by at least 0.40 eV."]}, "run_times": {"relaxation_and_ground_state": ["The learned potential PET-OMat, first guess at the structure, which DFT may not use (11 atoms): 7 s on 4 vCPUs (AMD EPYC).", "r²SCAN single point, 5 runs (11 atoms): from 34 s (48 k-points, spin-polarised) to 51 s (224 k-points, light settings) on 4 vCPUs (Intel Xeon), summing to 3.7 min.", "r²SCAN single point, 9 runs: from 17 s (11 atoms, 192 k-points, spin-polarised, light settings) to 86 s (22 atoms, 112 k-points, spin-polarised, light settings) on 16 vCPUs, summing to 5.2 min.", "r²SCAN relaxation (11 atoms, 216 k-points, 6 steps): 18 s on 16 vCPUs (Intel Xeon).", "r²SCAN single point with band energies, 3 runs (11 atoms, 270 k-points): from 11 s (bands at 35 k-points) to 2.1 min (bands at 1,166 k-points) on 16 vCPUs, summing to 3.2 min.", "r²SCAN single point with band energies (11 atoms, 270 k-points, bands at 15 k-points): 64 s on 4 vCPUs (Intel Xeon).", "Together these used 2.7 vCPU-hours."]}}